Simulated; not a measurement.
{"formula": "La2PtCu4Ge3", "space_group": "P-4m2", "property": "Bader charges", "method": {"name": "r²SCAN, with Bader's analysis of the density", "program": "our DFT code", "known_error": "In our tests on over 100 crystals, our DFT code's and VASP's mean charges of an element differed by 0.01 e in the median, and by about 0.3 e at most, in perchlorates, where our DFT code's match a calculation with all the electrons."}, "notes": ["Sites are numbered by element in the order of the structure's list, and are given only where an element's atoms differ by 0.05 e or more.", "A Bader charge is not an oxidation state: in a salt it's usually smaller, and in an alloy it also counts how the atoms share the space.", "Our own script averages the atoms' charges, and gives any maximum of the density on a bond between two like atoms of a non-metal or metalloid to those atoms.", "Electrons between the atoms, as in an electride, count as an atom's unless the density has a maximum there.", "The values leave out spin–orbit coupling."], "structure": {"cell": {"a": 4.261, "c": 9.961}, "sites": [["La", "2g", 0, 0.5, 0.2503], ["Pt", "1a", 0, 0, 0], ["Cu", "1c", 0.5, 0.5, 0.5], ["Cu", "1d", 0, 0, 0.5], ["Cu", "2g", 0, 0.5, 0.867], ["Ge", "1b", 0.5, 0.5, 0], ["Ge", "2g", 0, 0.5, 0.6265]], "relaxed_in": "r²SCAN", "starting_structure": "a calculated one from the Alexandria database"}, "values": {"mean_charges_e": {"La": 1.59, "Pt": -0.96, "Cu": -0.18, "Ge": -0.5}, "charges_of_unlike_sites_e": {"Ge1": -0.26, "Ge2": -0.63}, "mean_basin_volumes_Å3": {"La": 21.1, "Pt": 22.2, "Cu": 14.4, "Ge": 19.6}}, "ground_state": {"method": "r²SCAN", "program": "our DFT code", "energy_above_hull_meV_per_atom": 84, "magnetic_order": "none"}, "run_times": {"this_property": ["Our DFT code, r²SCAN single point with Bader charges (10 atoms, 486 k-points): 2.0 min on 4 vCPUs (Intel Xeon)."]}}